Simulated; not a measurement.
{"material": "amorphous SiO₂/largely crystalline HfO₂ with an oxide layer of 50% Ge and 50% Nb", "family": "dipole layers between amorphous silica and largely crystalline hafnia", "design": {"dopant": "Nb", "codopant": "Ge", "share": 50}, "added_cations_1e14_per_cm2": {"Ge": 3.63, "Nb": 3.63}, "method": "Learned potentials made this structure. NEP89 quenched the two films, and PET-MAD relaxed them, and then, with every mass set to 25 u, melted the middle of the stack at 5000 K, held it at 3200 K for 4.5 ps, cooled it to 1400 K in 9 ps and then to 100 K, and relaxed it. r²SCAN at 500 eV (PAW, Γ point, dipole correction) then relaxed it for up to 12 steps, towards 0.12 eV/Å. Atoms tagged 0 stayed where the potentials put them, and those tagged 2 moved as one body. The undoped stacks' and crystalline oxides' values were calculated beforehand in the DFT code, with the same PAW files. A threshold shift is the vacuum step of a blank, which is the same stack with a layer of HfO₂, less this stack's.", "check_against_measurements": "This method missed its check: for six elements, differences between mean shifts were 0.32 V off, where 0.25 was allowed and predicting no change gives 0.44. That supports a large change's direction, and not its size. The other quantities are unchecked. No measured shift was compared for Ge. No measured shift was compared for Nb.", "limits": "There is no silicon channel, gate metal or fixed charge, and the layer was put at the interface by hand. The potentials have no explicit long-range electrostatics. PET-MAD's energies favour large dipoles more than r²SCAN's do, so it probably exaggerates differences between layers. The slab's free faces can set its gap. The melt's height is fixed by an assumed volume for each oxide, which the added thickness mostly repeats.", "note": "This is one small glass. Its step scatters from glass to glass by 0.6 to 1.2 V, depending on the layer, so only the mean of many is a prediction. A state's shares are as the DFT code divides it among the atoms, and another division would give other shares.", "zero_of_the_shifts": "The blank only adds HfO₂ to HfO₂, which should shift nothing, yet its vacuum step lies 0.26 ± 0.05 V from that of the stack with no layer, for an unknown cause. So the zero of these shifts is unsure by about that much, and those from the blank were mostly more negative than the measured ones. This layer's mean shift is negative from the blank and positive from the stack with no layer, so the calculation doesn't show which way it moves a threshold.", "threshold_shift_of_all_cells_V": {"mean": -0.135, "standard_error": 0.064, "cells": 125, "mean_from_the_stack_with_no_layer": 0.124}, "r2SCAN": {"vacuum_step_hafnia_less_silica_eV": -0.449, "slab_gap_eV": 2.997, "highest_filled_state_shares": {"Si": 0.0, "O": 0.94, "Hf": 0.05, "Ge": 0.0, "Nb": 0.0}, "lowest_empty_state_shares": {"Si": 0.01, "O": 0.33, "Hf": 0.04, "Ge": 0.0, "Nb": 0.61}, "threshold_shift_V": -1.334, "largest_force_left_eV_per_angstrom": 0.754, "dopants": {"Ge": {"effective_coordination_number": 4.39, "oxygen_bond_angstrom": 1.808, "share_of_its_oxygens_on_Si": 0.14, "share_of_its_oxygens_on_Hf": 0.71}, "Nb": {"effective_coordination_number": 4.87, "oxygen_bond_angstrom": 1.936, "share_of_its_oxygens_on_Si": 0.28, "share_of_its_oxygens_on_Hf": 0.56}}, "Si_O_Si_bridges": 43, "oxygens_on_one_Si": 10, "O_O_bonds": 0}, "structure_from_the_learned_potentials": {"cell_angstrom": [10.5, 10.5, 30.0], "elements": "Si Si Si O O Si O Si O O O O O Si O Si O Si O O O Si O O Si O O O O O Si Si Si O Si Si O Si O O O O Si O Si O O O O O Si Si O O O Si Si O O O Si O O Si O O O O O O O O O O Hf O Hf Hf Hf O O Hf O O O O O O Hf Hf O Hf Hf O O Hf Hf O O Hf Hf Hf O O O Hf O Hf O Hf Hf O O O O O Hf O O Hf O O O O O O O O O O Hf O O O O O Hf O O Hf O O O Hf O O Ge O O O O O O O Nb O O O O O O O Nb Nb O Ge O Ge Nb Ge", "tags": "01111111100001010101110111110010001100111110011111000000000100001001011121112222112112211221212212122121211122121112112211112121121122212122222111111111111111111111111111", "positions_angstrom": [[6.223, 4.49, 6.832], [6.401, 4.646, 9.88], [8.343, 2.485, 10.964], [3.112, 4.867, 17.357], [10.446, 4.932, 14.868], [1.284, 5.716, 11.144], [0.892, 4.832, 9.861], [2.692, 9.326, 13.04], [2.246, 6.317, 14.568], [4.187, 0.811, 6.181], [7.568, 8.087, 6.283], [6.368, 3.982, 8.359], [7.666, 4.291, 6.084], [3.805, 6.737, 14.331], [9.73, 7.758, 7.764], [9.287, 0.036, 15.601], [4.166, 2.169, 8.375], [4.773, 0.949, 12.423], [9.373, 4.705, 8.018], [8.435, 2.546, 12.594], [1.218, 9.174, 13.715], [1.401, 4.973, 14.179], [4.89, 8.663, 6.636], [2.372, 3.742, 14.71], [10.171, 9.17, 13.181], [7.133, 6.089, 10.232], [7.208, 5.252, 13.329], [6.802, 9.09, 10.812], [3.679, 10.112, 8.474], [10.27, 10.38, 7.491], [7.273, 10.262, 9.744], [9.988, 9.17, 8.505], [6.169, 7.696, 7.092], [6.127, 0.39, 8.656], [6.405, 7.595, 10.275], [4.302, 5.98, 11.454], [9.416, 6.224, 5.734], [9.2, 7.764, 6.229], [9.573, 3.071, 10.153], [2.812, 6.091, 10.939], [7.739, 5.741, 20.79], [1.12, 4.945, 12.563], [1.013, 8.669, 10.743], [8.571, 9.499, 9.182], [10.389, 3.931, 9.03], [5.016, 7.356, 11.034], [7.852, 1.035, 10.544], [7.096, 3.53, 10.823], [0.518, 7.132, 10.996], [5.922, 0.112, 13.181], [9.216, 4.729, 6.388], [3.746, 9.859, 6.854], [6.428, 7.874, 8.715], [5.076, 3.48, 6.226], [2.205, 9.547, 6.314], [0.645, 10.102, 6.158], [0.906, 2.618, 6.489], [0.977, 9.071, 9.125], [0.717, 1.18, 5.686], [4.944, 4.769, 10.586], [3.995, 2.358, 6.755], [5.842, 6.102, 6.793], [2.51, 2.918, 6.363], [4.596, 0.791, 9.137], [4.602, 0.868, 10.772], [0.59, 2.769, 8.109], [10.373, 3.712, 5.812], [2.45, 8.942, 11.455], [10.183, 8.895, 5.463], [3.715, 8.321, 13.859], [3.36, 0.321, 13.043], [4.346, 5.823, 13.074], [9.729, 4.641, 22.715], [10.149, 1.291, 16.052], [7.693, 4.35, 19.137], [8.238, 3.67, 17.281], [0.98, 0.506, 23.008], [6.229, 8.415, 24.105], [2.725, 3.168, 24.107], [6.229, 9.888, 22.716], [4.882, 8.646, 19.88], [10.102, 2.619, 20.545], [6.228, 1.916, 22.522], [7.621, 8.43, 15.655], [8.612, 9.83, 18.193], [4.477, 1.871, 24.48], [0.979, 1.876, 24.48], [4.491, 0.896, 20.835], [6.397, 1.568, 20.311], [9.728, 3.17, 24.107], [2.73, 9.891, 22.721], [9.461, 9.914, 19.893], [6.226, 3.167, 24.107], [1.123, 6.241, 20.817], [0.979, 7.124, 24.481], [9.732, 8.419, 24.109], [0.613, 1.817, 17.702], [2.729, 1.919, 22.522], [4.74, 6.411, 15.651], [4.478, 0.504, 23.007], [4.476, 5.753, 23.0], [6.196, 9.718, 14.957], [6.232, 7.165, 22.518], [4.547, 6.242, 20.835], [7.974, 1.872, 24.478], [8.559, 8.022, 17.428], [9.566, 1.569, 18.99], [2.566, 0.54, 20.077], [7.98, 7.122, 24.474], [0.978, 5.758, 23.004], [6.329, 7.241, 20.264], [0.975, 4.318, 24.534], [9.826, 4.457, 19.806], [10.001, 9.164, 16.232], [7.942, 2.957, 20.591], [4.477, 4.313, 24.528], [6.622, 2.137, 16.875], [1.568, 2.323, 19.49], [9.735, 1.921, 22.523], [2.729, 8.417, 24.107], [0.18, 6.795, 16.881], [7.921, 0.372, 20.887], [10.395, 8.137, 19.034], [6.313, 0.516, 18.458], [7.977, 4.314, 24.529], [8.298, 8.189, 20.442], [9.731, 9.891, 22.72], [0.607, 0.561, 20.943], [4.992, 3.632, 16.353], [6.228, 4.638, 22.715], [2.83, 7.309, 20.354], [2.628, 1.839, 16.73], [4.48, 7.12, 24.474], [2.727, 7.168, 22.52], [9.739, 7.17, 22.521], [1.088, 10.328, 18.344], [7.977, 5.753, 23.003], [6.671, 8.088, 18.304], [2.726, 4.641, 22.718], [7.978, 0.503, 23.007], [4.481, 9.561, 24.532], [7.977, 9.563, 24.533], [0.981, 9.567, 24.537], [9.693, 6.576, 20.247], [2.278, 9.126, 20.436], [4.971, 9.23, 16.612], [3.659, 0.205, 16.643], [7.665, 0.468, 15.846], [6.202, 2.924, 18.742], [8.198, 6.041, 15.814], [9.357, 7.746, 13.413], [0.518, 3.812, 17.208], [6.353, 7.957, 13.706], [9.322, 10.289, 13.971], [1.235, 8.578, 17.426], [3.791, 0.06, 18.395], [8.723, 6.132, 18.369], [7.053, 2.929, 14.973], [5.922, 5.601, 18.414], [5.048, 1.029, 15.835], [5.186, 2.523, 12.767], [2.363, 9.581, 16.192], [9.8, 5.116, 16.697], [7.796, 6.953, 14.197], [10.352, 9.492, 11.58], [3.14, 3.46, 16.262], [2.514, 7.57, 18.255], [4.829, 5.338, 17.098], [6.857, 3.387, 13.283], [5.448, 9.446, 18.384]]}, "structure_after_r2SCAN": {"cell_angstrom": [10.5, 10.5, 30.0], "elements": "Si Si Si O O Si O Si O O O O O Si O Si O Si O O O Si O O Si O O O O O Si Si Si O Si Si O Si O O O O Si O Si O O O O O Si Si O O O Si Si O O O Si O O Si O O O O O O O O O O Hf O Hf Hf Hf O O Hf O O O O O O Hf Hf O Hf Hf O O Hf Hf O O Hf Hf Hf O O O Hf O Hf O Hf Hf O O O O O Hf O O Hf O O O O O O O O O O Hf O O O O O Hf O O Hf O O O Hf O O Ge O O O O O O O Nb O O O O O O O Nb Nb O Ge O Ge Nb Ge", "tags": "01111111100001010101110111110010001100111110011111000000000100001001011121112222112112211221212212122121211122121112112211112121121122212122222111111111111111111111111111", "positions_angstrom": [[6.223, 4.49, 6.832], [6.387, 4.665, 9.871], [8.335, 2.508, 10.972], [2.879, 5.165, 17.302], [10.306, 5.126, 14.621], [1.272, 5.787, 10.998], [0.916, 4.9, 9.719], [2.569, 9.44, 13.01], [2.073, 6.515, 14.318], [4.187, 0.811, 6.181], [7.568, 8.087, 6.283], [6.368, 3.982, 8.359], [7.666, 4.291, 6.084], [3.662, 6.837, 14.204], [9.73, 7.758, 7.764], [8.944, 0.227, 15.356], [4.166, 2.169, 8.375], [4.651, 1.008, 12.386], [9.373, 4.705, 8.018], [8.395, 2.588, 12.593], [1.075, 9.261, 13.62], [1.278, 5.122, 13.974], [4.89, 8.663, 6.636], [2.25, 3.95, 14.534], [10.036, 9.272, 13.066], [7.133, 6.098, 10.23], [7.077, 5.289, 13.103], [6.82, 9.101, 10.809], [3.679, 10.112, 8.474], [10.27, 10.38, 7.491], [7.284, 10.276, 9.745], [9.988, 9.17, 8.505], [6.169, 7.696, 7.092], [6.127, 0.39, 8.656], [6.413, 7.611, 10.272], [4.246, 6.041, 11.355], [9.416, 6.224, 5.734], [9.2, 7.764, 6.229], [9.586, 3.12, 10.192], [2.788, 6.187, 10.76], [7.488, 6.021, 20.503], [1.069, 4.981, 12.37], [0.977, 8.705, 10.726], [8.571, 9.499, 9.182], [10.389, 3.931, 9.03], [4.985, 7.4, 10.947], [7.877, 1.054, 10.527], [7.069, 3.518, 10.776], [0.46, 7.176, 10.938], [5.752, 0.071, 13.073], [9.216, 4.729, 6.388], [3.746, 9.859, 6.854], [6.428, 7.874, 8.715], [5.076, 3.48, 6.226], [2.205, 9.547, 6.314], [0.645, 10.102, 6.158], [0.906, 2.618, 6.489], [0.977, 9.071, 9.125], [0.717, 1.18, 5.686], [4.92, 4.8, 10.55], [3.995, 2.358, 6.755], [5.842, 6.102, 6.793], [2.51, 2.918, 6.363], [4.596, 0.791, 9.137], [4.531, 0.897, 10.746], [0.59, 2.769, 8.109], [10.373, 3.712, 5.812], [2.402, 8.978, 11.444], [10.183, 8.895, 5.463], [3.652, 8.469, 13.823], [3.203, 0.447, 12.989], [4.21, 5.914, 12.967], [9.434, 4.925, 22.437], [9.688, 1.558, 15.805], [7.532, 4.588, 18.853], [8.487, 3.904, 17.157], [0.685, 0.79, 22.73], [5.934, 8.699, 23.826], [2.43, 3.452, 23.829], [5.934, 10.173, 22.437], [4.481, 8.807, 19.661], [9.874, 2.929, 20.321], [5.934, 2.2, 22.244], [7.358, 8.332, 15.524], [8.269, 10.211, 17.994], [4.182, 2.156, 24.202], [0.684, 2.161, 24.202], [4.211, 1.172, 20.542], [6.142, 1.842, 20.035], [9.434, 3.454, 23.829], [2.435, 10.175, 22.443], [9.232, 10.248, 19.638], [5.931, 3.451, 23.828], [0.845, 6.56, 20.539], [0.684, 7.409, 24.202], [9.437, 8.703, 23.831], [0.208, 2.056, 17.44], [2.434, 2.203, 22.243], [4.561, 6.532, 15.532], [4.184, 0.789, 22.728], [4.182, 6.037, 22.722], [5.886, 9.544, 14.77], [5.937, 7.449, 22.24], [4.238, 6.444, 20.567], [7.68, 2.156, 24.2], [8.232, 8.363, 17.392], [9.245, 1.865, 18.82], [2.263, 0.85, 19.806], [7.685, 7.406, 24.196], [0.683, 6.042, 22.726], [5.968, 7.38, 19.996], [0.68, 4.603, 24.255], [9.621, 4.755, 19.554], [9.636, 9.408, 16.068], [7.669, 3.274, 20.368], [4.182, 4.597, 24.25], [6.153, 2.144, 16.594], [1.234, 2.626, 19.224], [9.44, 2.205, 22.245], [2.435, 8.701, 23.829], [0.04, 7.062, 16.577], [7.623, 0.64, 20.617], [10.106, 8.446, 18.716], [5.914, 0.7, 18.235], [7.682, 4.598, 24.251], [8.078, 8.462, 20.044], [9.436, 10.175, 22.442], [0.323, 0.879, 20.692], [4.593, 3.754, 16.265], [5.933, 4.922, 22.437], [2.551, 7.642, 20.095], [2.25, 2.036, 16.576], [4.185, 7.404, 24.195], [2.433, 7.452, 22.242], [9.444, 7.455, 22.243], [0.708, 10.651, 18.076], [7.683, 6.037, 22.724], [6.315, 8.358, 18.132], [2.431, 4.925, 22.44], [7.684, 0.787, 22.729], [4.186, 9.846, 24.254], [7.682, 9.847, 24.254], [0.686, 9.851, 24.259], [9.439, 6.858, 19.975], [1.903, 9.436, 20.152], [4.62, 9.402, 16.41], [3.259, 0.457, 16.404], [7.292, 0.446, 15.556], [6.138, 3.115, 18.364], [8.043, 5.911, 15.536], [9.244, 7.844, 13.296], [0.66, 4.054, 16.848], [6.221, 7.891, 13.494], [9.151, 10.429, 13.75], [0.922, 8.786, 17.156], [3.427, 0.252, 18.154], [8.541, 6.394, 18.07], [6.895, 3.112, 14.938], [5.743, 5.778, 18.226], [4.649, 1.215, 15.592], [5.133, 2.555, 12.709], [2.019, 9.829, 15.915], [9.694, 5.305, 16.474], [7.715, 6.971, 14.043], [10.286, 9.555, 11.47], [2.605, 3.749, 16.245], [2.236, 7.868, 18.014], [4.582, 5.42, 16.964], [6.791, 3.448, 13.191], [5.02, 9.649, 18.174]]}, "run_times": ["melt and quench of 2 cells with the learned potential PET-MAD, 64 runs (170 atoms): 2,487 to 5,472 s each on 4 vCPUs (AMD EPYC, Intel Xeon).", "r²SCAN relaxation, 128 runs (170 atoms): 121 to 1,749 s each on 16 vCPUs (AMD EPYC, Intel Xeon).", "HSE06 single point, 4 runs (170 atoms): 461 to 986 s each on 16 vCPUs (AMD EPYC, Intel Xeon)."]}